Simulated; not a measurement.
{"formula": "SrAg2MnV2O8", "space_group": "C2/c", "property": "effective masses", "method": {"name": "r²SCAN+U without spin–orbit coupling or phonons, as the bare bands' conductivity masses, averaged over each edge's carriers at 300 K", "program": "The DFT code and BoltzTraP2 26.3.1"}, "notes": ["A carrier's mass is the harmonic mean over directions.", "The distance to the next band is the least at one k-point, among the states within 0.1 eV of the edge.", "A density-of-states mass is that of one band with both spins which would hold as many carriers.", "The moments are held in their order, which a real crystal may have lost at 300 K. Another order, even of nearly the same energy, can halve or double a heavy mass.", "These masses can depend strongly on the U, and with the same U two codes differed by a quarter in one of our tests. Real carriers in such a crystal may hop as small polarons, which are left out.", "Coordinates of k are in the reciprocal axes of the conventional cell.", "The remaining notes are on the crystal's structure and ground state.", "In our tests on oxides, the gap in r²SCAN with a U missed measured ones by 0.5 eV on average, and was about as often too wide as too narrow.", "r²SCAN+U can choose the wrong magnetic order, or give one to a crystal that really has none."], "caution": "Some of these results are doubtful; see the notes after them.", "values": {"electron_mass_mₑ": 1.2, "electron_masses_by_direction_mₑ": {"at 15° from c": 0.96, "at 15° from the normal to the bc plane": 1.3, "along b": 1.4}, "electron_density_of_states_mass_mₑ": 0.75, "effective_density_of_conduction_states_at_300_K_per_cm3": 1.6e+19, "conduction_bottom_at": "Γ", "distance_to_the_next_conduction_band_of_its_spin_eV": 0.17, "distance_to_the_conduction_bottom_of_the_other_spin_eV": 0.05, "hole_mass_mₑ": 4.3, "hole_masses_by_direction_mₑ": {"at 5° from the normal to the bc plane": 2.5, "along b": 5.9, "at 5° from c": 7.5}, "hole_density_of_states_mass_mₑ": 3.6, "effective_density_of_valence_states_at_300_K_per_cm3": 1.7e+20, "valence_top_at": "zone-boundary point k = (1, 0, 0)", "distance_to_the_next_valence_band_of_its_spin_eV": 0.0, "distance_to_the_valence_top_of_the_other_spin_eV": 0.64}, "structure": {"cell": {"a": 9.764, "b": 5.605, "c": 13.789, "beta": 90.55}, "sites": [["Ag", "8f", 0.1623, 0.4484, 0.0959], ["Sr", "4e", 0, 0.9169, 0.25], ["Mn", "4a", 0, 0, 0], ["V", "8f", 0.1735, 0.4607, 0.3696], ["O", "8f", 0.0724, 0.2088, 0.3812], ["O", "8f", 0.112, 0.308, 0.9401], ["O", "8f", 0.1589, 0.097, 0.5977], ["O", "8f", 0.1677, 0.4408, 0.7536]], "relaxed_in": "r²SCAN+U (U = 1.7 eV on Mn and 1 eV on V)", "starting_structure": "a measured one from the Crystallography Open Database"}, "ground_state": {"method": "r²SCAN+U", "program": "dft", "energy_above_hull_meV_per_atom": 23, "magnetic_order": "ferromagnetic", "kind_of_order_is_decided_in_this_method": false}, "notes_on_the_results": {"notes": ["The remaining notes are on the crystal's structure and ground state.", "The magnetic order is undecided, since the lowest states are too close to rank with confidence."], "on_the_method": {"known_error": "We have no test on magnets or on bands as narrow as its holes', whose masses depend strongly on the functional and the U, and whose real carriers often hop as small polarons."}}, "run_times": {"this_property": ["r²SCAN+U single point with band energies, 9 runs (28 atoms, 120 k-points, spin-polarised): from 36 s (bands at 68 k-points) to 2.2 min (bands at 254 k-points) on 16 vCPUs (AMD EPYC), summing to 12 min.", "BoltzTraP2, band interpolation and Boltzmann transport (28 atoms, 15 bands, 617 irreducible k-points): 29 s on 4 vCPUs (AMD EPYC).", "Together these used 3.1 vCPU-hours."]}}